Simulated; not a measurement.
{"formula": "LiBr", "space_group": "Fm-3m", "property": "an insulator's quasiparticle gap, with spin–orbit coupling", "method": {"name": "G₀W₀ with spin–orbit coupling, starting from the crystal as relaxed in r²SCAN", "program": "dft", "run_in": "G₀W₀ with spin–orbit coupling", "as_run": ["G₀W₀ from r²SCAN, by the DFT code, on the structure that r²SCAN relaxed in the DFT code, with the screening's full dependence on frequency and without phonons. Each band edge is then moved as spin–orbit coupling moves it in r²SCAN."], "by_quantity": ["band gap, least direct gap: G₀W₀ from r²SCAN, plus r²SCAN's shift by spin–orbit coupling"], "in_general": "One step of many-body perturbation theory corrects the band edges, usually r²SCAN's. With elements beyond Ni, each then moves as spin–orbit coupling moves it in r²SCAN. Excitons and phonons are left out. On 23 heavy-atom crystals it missed measured gaps by 0.2 eV on average and 0.9 at worst, mostly too wide. Beyond those, CsF's was 0.8 too narrow. Copper's filled d levels make gaps about 1 eV too narrow, probably partly because our basis is incomplete. The DFT code calculates the quasiparticle levels, and r²SCAN's with and without the coupling. Our own scripts extrapolate the first in plane waves and k-points, interpolate them onto the crystal's denser bands, and add the coupling's effect.", "caveats": ["No parameter was fitted to measurement, but r²SCAN is G₀W₀'s usual start here because it came nearest to measured gaps in tests, which may have included this crystal."]}, "notes": ["G₀W₀ from r²SCAN, by the DFT code, on the structure that r²SCAN relaxed in the DFT code, with the screening's full dependence on frequency and without phonons. Each band edge is then moved as spin–orbit coupling moves it in r²SCAN."], "values": {"band_gap_by_G₀W₀_plus_r²SCAN's_shift_by_spin–orbit_coupling_in_eV": 7.59, "least_direct_gap_by_G₀W₀_plus_r²SCAN's_shift_by_spin–orbit_coupling_in_eV": 7.59, "excess_of_the_least_direct_gap_over_the_band_gap_by_G₀W₀_plus_r²SCAN's_shift_by_spin–orbit_coupling_in_eV": 0}, "structure": {"cell": {"a": 5.481}, "sites": [["Li", "4a", 0, 0, 0], ["Br", "4b", 0.5, 0.5, 0.5]], "relaxed_in": "r²SCAN", "starting_structure": "a measured one from the Crystallography Open Database"}, "notes_on_the_results": {"notes": ["Band gap in G₀W₀, with spin–orbit coupling: 7.59 eV, direct, at Γ. Without the coupling the band gap is 7.77 eV. The steps and the error that follow are of that gap.", "In r²SCAN, G₀W₀'s two edge states lie 5.87 eV apart. With bare exact exchange in place of r²SCAN's exchange and correlation they would lie 12.9 eV apart, so screening takes back 5.2 eV. The quasiparticles' weights Z are 0.82 at the top and 0.85 at the bottom.", "Convergence: 128 k-points, with the screening and the empty bands cut off at 100 eV, give an unconverged 7.53 eV. Extrapolating the mesh, from 64 and 128 points, changes that by +0.01 eV. Extrapolating the basis, by runs with harder PAW files and cutoffs of up to 600 eV on a coarser mesh, changes it by +0.23 eV. The numerical error is about ±0.06 eV, mostly from the basis."], "on_the_method": {"caveats": ["The numerical error is about ±0.06 eV, mostly from the basis."], "uncertainty_of_the_calculation": {"band gap": "0.06 eV"}}}, "run_times": {"this_calculation": ["G₀W₀@r²SCAN quasiparticle energies with their ground state, 6 runs (2 atoms): from 3 s (2×2×2 k-mesh, 98 bands, 100 eV screening cutoff) to 74 s (2×2×2 k-mesh, 1,383 bands, 600 eV screening cutoff) on 4 vCPUs (Intel Xeon), summing to 2.2 min.", "r²SCAN single point with band energies, 2 runs (2 atoms, 6×6×6 k-mesh): 1 s (bands at 9 k-points) and 2 s (bands at 1 k-point) on 4 vCPUs (Intel Xeon).", "r²SCAN+SOC single point with band energies (2 atoms, 6×6×6 k-mesh, with a search for the band edges over many further k-points): 3 s on 4 vCPUs (Intel Xeon).", "Together these used 9.4 vCPU-minutes."]}}